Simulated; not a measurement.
{"formula": "Sr2Pt2Cd", "space_group": "Immm", "property": "surface energy and work function", "of": {"face": "(1 0 1)", "terminations": ["Cd, with Sr at 0.82 Å beneath it as cut", "Sr, with 2 Pt at 1.22 Å beneath it as cut"]}, "method": {"name": "r²SCAN on a slab", "program": "dft", "known_error": "In our r²SCAN tests, work functions were 0.2 eV too low on average and up to 0.7 (37 faces of 16 crystals), and five elements' mean surface energies within 21% of measurement; compounds' are untested."}, "notes": ["The surface stress is rough: in our test on one face of a metal, it went from 0.8 to 1.9 N/m with the mesh and the thickness.", "The cut breaks 13.1 Sr–Cd (3.50 to 3.57 Å), 13.1 Sr–Pt (3.22 Å), 9.8 Sr–Sr (3.67 to 3.86 Å) and 6.6 Pt–Cd (2.80 Å) bonds per nm², for the two new faces together.", "The slab's two sides differ, so its energy and stress are their means, and any pair of numbers is in the order of the terminations.", "The slab is bare and stoichiometric. A learned potential (PET-OMat) chose its cut and starting positions, from which r²SCAN relaxed it, with its middle held. A reconstruction may have been missed, and no other thickness was tried.", "The values leave out spin–orbit coupling."], "values": {"mean_surface_energy_J_per_m2": 0.83, "work_function_eV": [3.22, 2.12], "mean_tensile_surface_stress_averaged_over_directions_N_per_m": 1.3, "outer_atoms_move_out_from_slab_middle_A": [{"Cd": -0.15}, {"Sr": -0.05}]}, "structure": {"cell": {"a": 4.552, "b": 5.966, "c": 9.168}, "sites": [["Sr", "4i", 0, 0, 0.2996], ["Pt", "4g", 0, 0.2726, 0], ["Cd", "2b", 0, 0.5, 0.5]], "relaxed_in": "r²SCAN", "starting_structure": "a measured one from the Crystallography Open Database", "slab": {"atoms": 20, "thickness_A": 16.3, "surface_cell": {"a": 5.97, "b": 5.92, "gamma": 120.2}}}, "ground_state": {"method": "r²SCAN", "program": "dft", "energy_above_hull_meV_per_atom": 1, "magnetic_order": "none"}, "notes_on_the_results": {"notes": ["Another cut of this face gives 0.8 J/m²."]}, "run_times": {"this_property": ["The learned potential PET-OMat, first guess at the structure, which DFT may not use (5 atoms): 12 s on 4 vCPUs (AMD EPYC).", "The learned potential PET-OMat, screening and relaxations of candidate slabs, 3 runs (at most 112 atoms): from 33 s (1 face) to 1.8 min (12 faces) on 16 vCPUs, summing to 3.0 min.", "r²SCAN relaxation in a fixed cell (15 atoms, 56 k-points, cell with vacuum, 4 steps): 58 s on 4 vCPUs (Intel Xeon 6975P-C).", "r²SCAN relaxation in a fixed cell, 4 runs (cell with vacuum, 4 steps): from 34 s (20 atoms, 49 k-points) to 79 s (30 atoms, 35 k-points) on 16 vCPUs, summing to 3.6 min.", "r²SCAN single point, 4 runs: from 57 s (5 atoms, 1,600 k-points) to 1.7 min (5 atoms, 1,872 k-points) on 4 vCPUs (Intel Xeon), summing to 5.7 min.", "r²SCAN single point, 4 runs: from 16 s (10 atoms, 960 k-points) to 2.0 min (30 atoms, 70 k-points, cell with vacuum) on 16 vCPUs, summing to 3.5 min.", "r²SCAN single point, 2 runs: 4 s (10 atoms, 910 k-points) and 5 s (40 atoms, 60 k-points, cell with vacuum) on one H100 GPU.", "Together these used 3.2 vCPU-hours and 9 s of an H100.", "These runs were for 5 cuts of its faces together."]}}